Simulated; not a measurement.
{"formula": "TmMoO4Cl", "space_group": "C2/m", "property": "Seebeck coefficient against doping and temperature", "of": {"carriers": "holes"}, "method": {"name": "Boltzmann equation at a constant relaxation time, on HSE06's bands without spin–orbit coupling, as our own script fitted them to its levels and r²SCAN's", "program": "Our DFT code and BoltzTraP2 26.3.1", "known_error": "In our only tests with gaps over 1 eV in r²SCAN, on three oxides and TiCoSb, whose gaps reach 2.2 eV, it fell short of all 14 measured coefficients, typically by a third. Those tests were with spin–orbit coupling."}, "notes": ["BoltzTraP2 interpolated the bands from 513 k-points that symmetry leaves distinct, and misses further points near the edges by about 1 meV.", "Each mass is that of one parabolic band with as many holes and the same conductivity or Seebeck coefficient.", "While one sign of carrier conducts, the coefficient depends on how the relaxation time changes with energy, and not on its length. The second set of values has scattering in proportion to the density of states, which in doped crystals missed measurements by more, nearly always falling short, and sometimes had the wrong sign.", "The highest power factor is sought among the dopings of 10¹⁷ to 10²¹ per cm³ that give the coefficient the carriers' own sign, and leave the Fermi level within 0.5 eV of the gap.", "Doping only moves the Fermi level in the static crystal's bands, which is crude at 10²¹ per cm³. Phonon drag and polarons are left out, and whether the crystal can be so doped or so heated isn't calculated.", "The remaining notes are on the crystal's structure and ground state.", "Tm is calculated as trivalent, with its 4f electrons held in the core, so their moment and levels are left out. Its PAW file is pslibrary's, regenerated with an added f projector that was set by agreement with VASP.", "Tm's empty 4f level may really lie below the conduction band, and narrow the gap.", "The gap in r²SCAN is usually too narrow, unless a real 4f level lies inside it."], "caution": "Some of these results are doubtful; see the notes after them.", "values": {"net_doping_per_cm3": [1e+18, 1e+19, 1e+20, 1e+21], "seebeck_coefficient_microvolt_per_K": {"300 K": [717, 518, 318, 108], "600 K": [747, 549, 350, 141], "900 K": [764, 565, 366, 159]}, "seebeck_coefficient_with_scattering_by_density_of_states_microvolt_per_K": {"300 K": [755, 556, 357, 145], "600 K": [784, 586, 386, 175], "900 K": [792, 593, 393, 182]}, "seebeck_coefficient_by_axis_microvolt_per_K": {"best conducting": {"300 K": [717, 518, 319, 108], "600 K": [748, 549, 350, 141], "900 K": [763, 565, 366, 158]}, "second": {"300 K": [646, 447, 247, 32], "600 K": [703, 506, 308, 135], "900 K": [873, 676, 483, 348]}, "third": {"300 K": [651, 452, 252, 47], "600 K": [712, 516, 319, 144], "900 K": [884, 689, 496, 356]}}, "conductivity_over_relaxation_time_1e18_per_ohm_m_s": {"300 K": [0.018, 0.18, 1.8, 18], "600 K": [0.018, 0.18, 1.8, 17], "900 K": [0.017, 0.17, 1.7, 17]}, "conductivity_over_relaxation_time_by_axis_1e18_per_ohm_m_s": {"best conducting": {"300 K": [0.054, 0.54, 5.4, 54], "600 K": [0.053, 0.53, 5.3, 52], "900 K": [0.051, 0.51, 5.1, 49]}, "second": {"300 K": [0.00019, 0.0019, 0.018, 0.094], "600 K": [0.00011, 0.0011, 0.01, 0.074], "900 K": [0.00011, 0.0011, 0.011, 0.12]}, "third": {"300 K": [0.00012, 0.0012, 0.012, 0.066], "600 K": [7.6e-05, 0.00076, 0.0074, 0.057], "900 K": [8.5e-05, 0.00085, 0.0085, 0.09]}}, "fermi_level_below_the_valence_band_top_eV": {"300 K": [-0.17, -0.11, -0.05, 0.04], "600 K": [-0.36, -0.25, -0.12, 0.02], "900 K": [-0.57, -0.39, -0.21, 0.0]}, "conductivity_mass_in_electron_masses": {"300 K": [1.5, 1.5, 1.5, 1.6], "600 K": [1.6, 1.6, 1.6, 1.6], "900 K": [1.7, 1.7, 1.7, 1.7]}, "seebeck_mass_in_electron_masses": {"300 K": [5.6, 5.6, 5.5, 4.0], "600 K": [3.6, 3.6, 3.5, 2.8], "900 K": [2.7, 2.7, 2.7, 2.2]}, "highest_power_factor_over_relaxation_time_1e10_W_per_m_K2_s": {"300 K": 28, "600 K": 38, "900 K": 43}, "doping_at_that_power_factor_per_cm3": {"300 K": 4e+20, "600 K": 6e+20, "900 K": 7e+20}, "seebeck_coefficient_at_that_power_factor_microvolt_per_K": {"300 K": 185, "600 K": 188, "900 K": 188}, "gap_of_these_bands_eV": 3.74}, "structure": {"cell": {"a": 10.124, "b": 7.128, "c": 6.766, "beta": 107.53}, "sites": [["Tm", "4i", 0.2229, 0, 0.1105], ["Mo", "4i", 0.3626, 0, 0.7314], ["O", "4i", 0.2958, 0, 0.4626], ["O", "4i", 0.456, 0, 0.1973], ["O", "8j", 0.2013, 0.3081, 0.1541], ["Cl", "4i", 0.0091, 0, 0.7648]], "relaxed_in": "r²SCAN", "starting_structure": "a calculated one from the Materials Project"}, "ground_state": {"method": "r²SCAN", "program": "our DFT code", "energy_above_hull_meV_per_atom": 0, "magnetic_order_without_4f_moments": "none"}, "notes_on_the_results": {"notes": ["The bands are r²SCAN's, corrected by a fit to HSE06's own levels at 58 k-points. Near the edges the fit misses a point that is left out of it by about 1 meV, on average.", "The bands have a gap of 3.74 eV, against a gap of 2.89 eV in r²SCAN. The 4f electrons of Tm are held in the core. That leaves out their moments, which would scatter the carriers, and their levels, which may lie in the gap and trap them.", "Within 0.3 eV of their top, the valence bands have maxima at the zone-boundary point k = (0.5, 0.5, 0) (one valley). Here k is in the reciprocal axes of the conventional cell. Valleys with a barrier of under 15 meV between them count as one.", "These bands leave out spin–orbit coupling, which our DFT code can't give with the PAW files that we made to hold 4f in the core. It would change the coefficient wherever it splits or moves a band's edge. In VASP's r²SCAN, the bands have a gap of 2.88 eV with it, and a gap of 2.89 eV without.", "The values without an axis are for grains of all orientations side by side. In so low a symmetry the axes are the conductivity's principal ones, which are found anew at each doping and temperature. It can conduct under 5% as well along the second and along the third as it does at best, so the coefficient there is of little use."]}, "run_times": {"this_property": ["Our DFT code, r²SCAN single point with band energies, 4 runs (14 atoms, 48 k-points): from 10 s (bands at 55 k-points) to 32 s (bands at 130 k-points) on 16 vCPUs (Intel Xeon), summing to 75 s.", "Our DFT code, r²SCAN single point with band energies, 3 runs (14 atoms, 48 k-points): from 8 s (bands at 10 k-points) to 23 s (bands at 33 k-points) on 4 vCPUs (Intel Xeon), summing to 45 s.", "Gaussian-process model of a hybrid's correction to the bands, 3 runs: 2 to 3 s each on 4 vCPUs (AMD EPYC), summing to 8 s.", "Our DFT code, HSE06 single point with band energies, 2 runs (14 atoms, 3×3×3 k-mesh, light settings): 3.0 min (bands at 20 k-points) and 3.8 min (bands at 28 k-points) on 16 vCPUs (Intel Xeon).", "BoltzTraP2, band interpolation and Boltzmann transport (14 atoms, 9 bands, 513 irreducible k-points): 5 s on 4 vCPUs (AMD EPYC).", "BoltzTraP2, band interpolation and search for valleys (14 atoms, 9 bands, 513 irreducible k-points): 3 s on 4 vCPUs (AMD EPYC).", "Together these used 2.2 vCPU-hours."]}}